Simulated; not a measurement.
{"formula": "KMnBr4", "space_group": "P-1", "property": "refractive index and optical absorption", "method": {"name": "r²SCAN+U+rVV10 by independent particles, moved to HSE06's gap, without excitons, local fields, phonons or spin–orbit coupling", "program": "dft", "known_error": "We have no test on magnets, and in our tests on 54 other crystals with direct gaps over 1.2 eV, it missed the refractive index measured below the gap by 3% on average."}, "notes": ["HSE06 can hold up moments and open a false gap in a compound that is really a metal, as many with one d electron or a mixed valence are.", "The onsets share the error of HSE06's gap. We have no test on such magnets, and in our tests on 44 magnetic insulators of 3d metals HSE06 missed the measured gap by 0.7 eV on average.", "Coordinates of k are in the reciprocal axes of the conventional cell.", "The remaining notes are on the crystal's structure and ground state.", "In our tests on five chlorides and bromides, the gap in r²SCAN with a U was up to 1.5 eV too narrow.", "r²SCAN+U+rVV10 can choose the wrong magnetic order, or give one to a crystal that really has none.", "With a U, an order of the d orbitals can distort a crystal far more than it really does."], "caution": "Some of these results are doubtful; see the notes after them.", "structure": {"cell": {"a": 6.664, "b": 7.582, "c": 8.276, "alpha": 99.39, "beta": 102.71, "gamma": 112.91}, "sites": [["K", "2i", 0.2316, 0.1224, 0.345], ["Mn", "2i", 0.3271, 0.5938, 0.1162], ["Br", "2i", 0.0104, 0.7448, 0.0105], ["Br", "2i", 0.2523, 0.583, 0.3933], ["Br", "2i", 0.3673, 0.0623, 0.7478], ["Br", "2i", 0.3887, 0.5859, 0.8289]], "relaxed_in": "r²SCAN+U+rVV10 (U = 1.7 eV on Mn)", "starting_structure": "a calculated one from the Alexandria database"}, "values": {"refractive_index_at_long_wavelengths": 2.2, "electronic_permittivity": 4.82, "refractive_index_at_589_nm": 2.02, "refractive_index_at_589_nm_by_polarisation": {"at 23° from c": 1.93, "at 37° from b": 1.92, "at 49° from a": 2.25}, "birefringence_at_long_wavelengths": 0.592, "birefringence_at_589_nm": 0.333, "abbe_number": null, "onset_of_direct_absorption_at_1_per_μm_eV": 1.43, "onset_above_band_gap_eV": 0.12, "onset_of_direct_absorption_at_10_per_μm_eV": 1.55, "direct_absorption_at_589_nm_per_μm": 15, "efficiency_of_an_ideal_solar_cell_0.5_μm_thick_by_direct_absorption_percent": 29.2}, "ground_state": {"method": "r²SCAN+U+rVV10", "program": "dft", "energy_above_hull_meV_per_atom": 67, "magnetic_order": "antiferromagnetic", "kind_of_order_is_decided_in_this_method": false}, "notes_on_the_results": {"notes": ["Every transition is moved up by 0.79 eV, which makes the least direct gap 1.43 eV, as in HSE06. The band gap in HSE06 is 1.31 eV, and without phonons nothing is absorbed between the two.", "The transition across r²SCAN+U+rVV10's least direct gap, at a point near k = (0.1, −0.21, 0.01), is weak: its Kane energy 2|p|²/m is 0.03 eV, as a mean over polarisations. No transition at that point up to 3.0 eV higher has a mean Kane energy of 1 eV.", "Some polarisation reaches 1 per μm at 1.43 eV, and at 1.55 eV all of them do, a spread of 0.12 eV. The first polarisation lies at 22° from c and the last at 19° from a, 87° apart.", "Up to 8 eV, the mean ε₂, smoothed by 0.1 eV, has peaks of 3.5 at 1.7 eV and 2.2 at 5.4 eV.", "Light of 589 nm lies above the direct gap, so the index there is the real part of a complex one, which we haven't tested and which can change fast with the wavelength. The mean index doesn't rise from 656 nm to 486, where it is 2.25 and 1.82, so it has no Abbe number.", "Sunlight (AM1.5G) offers 35.6 mA/cm² above the band gap of 1.31 eV, of which a film 500 nm thick on a mirror, with no reflection at its front, absorbs 31.4 by direct transitions. With only the radiative loss of a perfect absorber with that gap, a film's efficiency would be 29.2%. That is as uncertain as the absorption near the edge.", "The shift exceeds the gap that it corrects, so the strength of the absorption near the edge is uncertain. Where that absorption is strong, the index is uncertain too, even at long wavelengths. In a magnet one shift for all transitions is crude, and those within an ion's own shell, which colour many such crystals, are missing.", "The remaining notes are on the crystal's structure and ground state.", "The crystal's relaxation began in space group C2/c with 12 atoms in the primitive cell, and didn't keep that symmetry.", "The magnetic order is undecided, since the lowest states are too close to rank with confidence.", "The gap depends on the order: in r²SCAN+U+rVV10 and on the same k-points, another state, with a net moment of 4.0 μB per formula unit, has a gap that is 0.21 eV narrower."]}, "run_times": {"this_property": ["HSE06 single point with band energies (12 atoms, 24 k-points, bands at 6 k-points, spin-polarised): 40 s on 16 vCPUs (AMD EPYC).", "r²SCAN+U+rVV10 single point with independent-particle optics (12 atoms, 120 k-points, 126 bands, k·p interpolation between the k-points, spin-polarised): 47 s on 16 vCPUs (AMD EPYC).", "r²SCAN+U+rVV10 single point with independent-particle optics (12 atoms, 120 k-points, 1 k-point for the optics, 30 empty bands, spin-polarised): 87 s on 16 vCPUs (Intel Xeon).", "Together these used 46 vCPU-minutes."]}}